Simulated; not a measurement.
{"formula": "ScPtIn2", "space_group": "Cmcm", "property": "optical response and colour of a metal", "method": {"name": "r²SCAN", "program": "dft", "known_error": "In our tests on 21 metals, its reflectance near 633 nm missed the measured one by 4 percentage points in the median, but by 19 to 28 in copper, TiN and AuAl₂, and in an earlier test by 38 in VN."}, "notes": ["The spectrum is that of independent particles, without local fields or spin–orbit coupling. The free electrons' damping isn't calculated, but taken as 0.1 eV. The transitions between bands are smeared by 0.1 eV, and their lifetimes, which would smooth peaks and dips, are left out.", "A reflectance is a flat surface's at normal incidence, and the colour is that of its mirror reflection in daylight. They and ε are means over polarisations. The film is free-standing and has that mean ε, and the sunlight is AM1.5G. The sphere is far smaller than the wavelength, and a value for a range is a mean over photon energy.", "The lowest plasmon is taken as the first energy at which ε₁ rises through zero with an ε₂ under 2, or under 5 if that zero is sharp. The strongest peak of energy loss can lie far higher. Over 8 eV ε₁ often grazes zero, so the plasmon can be many eV wide, and another zero could have counted. Its energy hasn't been tested against measurement."], "structure": {"cell": {"a": 4.268, "b": 10.137, "c": 7.63}, "sites": [["Sc", "4c", 0, 0.0722, 0.25], ["Pt", "4c", 0, 0.7844, 0.25], ["In", "8f", 0, 0.3638, 0.0478]], "relaxed_in": "r²SCAN", "starting_structure": "a calculated one from the Alexandria database"}, "values": {"unscreened_plasma_energy_of_free_electrons_eV": 3.83, "least_unscreened_plasma_energy_over_polarisations_eV": 3.55, "polarisation_of_plasmon_and_onset": "along a", "lowest_plasmon_eV": 12.63, "interband_onset_eV": null, "reflectance_percent": {"450 nm": 52, "550 nm": 52, "633 nm": 54, "650 nm": 55}, "permittivity_at_633_nm": {"ε1": -0.52, "ε2": 20}, "interband_ε2": {"0.5 eV": 36, "0.75 eV": 23, "1 eV": 34, "1.25 eV": 36, "1.5 eV": 27, "2 eV": 19, "3 eV": 16, "5 eV": 8.3}, "plasmonic_quality_−ε1/ε2_at_633_nm": 0.03, "colour_CIELAB": {"L*": 77, "a*": 1, "b*": 0, "C*": 1}, "sunlight_absorbed_by_an_opaque_piece_percent": 43, "daylight_through_a_10_nm_film_percent": 24, "width_of_hyperbolic_range_eV": 0.0, "absorption_of_a_small_sphere_in_water_um2_per_um3": {"400 to 700 nm": 15, "700 to 1350 nm": 4.8}, "mean_interband_ε2_from_800_to_2500_nm": 30}, "ground_state": {"method": "r²SCAN", "program": "dft", "energy_above_hull_meV_per_atom": 39, "magnetic_order": "none"}, "notes_on_the_results": {"notes": ["The free electrons' plasma energy is 3.83 eV (4.3 along a, 3.6 along b and 3.5 along c). The plasmon is given for light polarised along a, where the crystal conducts best. That polarisation's ε₁ first rises through zero at 0.94 eV, but with an ε₂ of 22 that is too damped to count as a plasmon. The lowest zero that is sharp, or has little loss, is the plasmon at 12.63 eV.", "Up to 8 eV, the mean ε₂ of the transitions between bands has a local peak of 38 at 1.2 eV. For light polarised along a, the ε₂ of the transitions between bands is already over 1 at 0.3 eV, the lowest energy that is looked at, so no onset is given. A clear window, in which it stays under 1 just above the plasmon, is looked for only where the plasmon lies under 5 eV.", "At 633 nm, by axis, ε is 0.25 + 17i along a, −3.0 + 19i along b and 1.3 + 24i along c. Depending on the polarisation, it reflects 51% along a, 56% along b and 56% along c, a contrast of 6 points by the unrounded values.", "The absorption of a small sphere of it in water has no strong, clear peak between 0.5 and 5 eV, but rises to 69 μm² per μm³ by 5 eV. The sphere's plasmon needs ε₁ near −3.5 and a small ε₂.", "From 2.22 eV to 4.77 eV, ε₁ is negative for one polarisation and positive for another, and that is the widest of several such stretches. But to count as hyperbolic it has to be larger in size than ε₂ in both, and no such range is 0.05 eV wide. Within that stretch it comes nearest at 4.52 eV, where ε is −2.5 + 9.0i along a, 2.4 + 11i along b and −6.1 + 6.4i along c."]}, "run_times": {"this_property": ["r²SCAN single point with independent-particle optics (8 atoms, 400 k-points, 200-point k-mesh for the optics, 124 bands, k·p interpolation between the k-points): 81 s on 4 vCPUs (AMD EPYC)."]}}